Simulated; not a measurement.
{"formula": "LaY3Cu4", "space_group": "P4/mmm", "property": "electric field gradients and quadrupole couplings", "method": {"name": "r²SCAN", "program": "dft", "known_error": "In our tests on 74 crystals, 83 quadrupole couplings of various elements lay typically 10% from the measured ones, and within 25% four times in five, though small ones can be far off."}, "notes": ["The gradients are for atoms at rest. Vzz is the tensor's principal value of largest size. A coupling is the size of eQVzz/h, for the isotope's tabulated quadrupole moment Q (Stone, IAEA, INDC(NDS)-0833, 2021). A site's number counts its element's sites in the structure's order."], "caution": "Some of these results are doubtful; see the notes after them.", "structure": {"cell": {"a": 4.965, "c": 7.016}, "sites": [["La", "1a", 0, 0, 0], ["Y", "1b", 0, 0, 0.5], ["Y", "1c", 0.5, 0.5, 0], ["Y", "1d", 0.5, 0.5, 0.5], ["Cu", "4i", 0, 0.5, 0.2644]], "relaxed_in": "r²SCAN", "starting_structure": "a calculated one from the Alexandria database"}, "values": {"sites": {"La": {"Vzz_1e21_V_per_m2": null}, "Y1": {"Vzz_1e21_V_per_m2": 3.32, "asymmetry": 0.0}, "Y2": {"Vzz_1e21_V_per_m2": -3.52, "asymmetry": 0.0}, "Y3": {"Vzz_1e21_V_per_m2": 0.11, "asymmetry": 0.0}, "Cu": {"Vzz_1e21_V_per_m2": 1.32, "asymmetry": 0.9, "Vzz_axis": "at right angles to c", "isotope": "63Cu", "quadrupole_coupling_size_MHz": 7.02, "highest_NQR_line_MHz": 3.95}}}, "ground_state": {"method": "r²SCAN", "program": "dft", "energy_above_hull_meV_per_atom": 41, "magnetic_order": "none"}, "notes_on_the_results": {"notes": ["In 10²¹ V/m², Vzz comes out as +0.18 (asymmetry 0.00) at La. That isn't given as a value, since it changes much with the k-points.", "By Löwdin's projections, Cu's d orbitals hold 9.70 electrons, and dxy + dx²−y² − (dxz + dyz)/2 − dz² is 0.00, with z along the axis of Vzz. These counts move charge from anions to cations, so they compare only between sites with like neighbours, and to about 0.03 electron. A positive imbalance makes Vzz more positive, but uneven p orbitals, which aren't counted, often outweigh it.", "At Y1, Y2 and Y3, a coarser mesh of k-points may change the gradient by up to a quarter, or by 0.04 × 10²¹ V/m² where it is small.", "Where the asymmetry is near 1, Vzz's sign and axis say little."]}, "run_times": {"this_property": ["r²SCAN single point with electric field gradients (8 atoms, 2,268 k-points): 17 s on 16 vCPUs (AMD EPYC).", "r²SCAN single point with electric field gradients (8 atoms, 1,134 k-points): 32 s on 4 vCPUs (AMD EPYC).", "r²SCAN single point (8 atoms, 490 k-points): 21 s on 4 vCPUs (AMD EPYC).", "Together these used 8.1 vCPU-minutes."]}}